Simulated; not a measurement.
{"formula": "Ir2ZnB", "space_group": "Cmcm", "property": "plasma frequency and Fermi velocity", "method": {"name": "r²SCAN", "program": "The DFT code and BoltzTraP2 26.3.1", "known_error": "In our tests on 28 metals, its plasma frequencies missed the measured ones by 13% in the median and were mostly too high, most of all in the magnets Fe and FeSn, at 1.7 and 2.6 times the measured."}, "notes": ["BoltzTraP2 interpolated the bands from 382 irreducible k-points. The sums over the Fermi surface are at 300 K, without spin–orbit coupling. The plasma frequency is Drude's, unscreened. All electrons are taken to have one mean free path λ, which isn't calculated. Correlations that make electrons heavier are left out."], "values": {"plasma_frequency_eV": 5.55, "rms_fermi_velocity_1e5_m_per_s": 6.76, "resistivity_times_mean_free_path_1e-16_ohm_m2": 11.1, "lowest_plasma_frequency_eV": 4.54, "highest_plasma_frequency_eV": 6.42, "resistivity_times_mean_free_path_along_best_axis_1e-16_ohm_m2": 8.34, "resistivity_times_mean_free_path_along_worst_axis_1e-16_ohm_m2": 17.9}, "structure": {"cell": {"a": 2.879, "b": 11.888, "c": 5.687}, "sites": [["Ir", "8f", 0, 0.1469, 0.0016], ["Zn", "4c", 0, 0.5022, 0.25], ["B", "4c", 0, 0.2868, 0.25]], "relaxed_in": "r²SCAN", "starting_structure": "a calculated one from the Alexandria database"}, "ground_state": {"method": "r²SCAN", "program": "dft", "energy_above_hull_meV_per_atom": 5, "magnetic_order": "none"}, "notes_on_the_results": {"notes": ["The plasma frequency is 6.42 eV along a, 5.52 along b and 4.54 along c, with a root mean square of 5.55. On their own k-mesh, these sums have 0.31 states per eV and atom at the Fermi level.", "The resistivity times λ is 8.34 × 10⁻¹⁶ Ω m² along a, 10.6 along b and 17.9 along c, with a harmonic mean of 11.1."]}, "run_times": {"this_property": ["r²SCAN single point with band energies (8 atoms, 540 k-points, bands at 159 k-points): 20 s on 4 vCPUs (AMD EPYC).", "r²SCAN single point with band energies, 2 runs (8 atoms, 540 k-points): 8 s (bands at 382 k-points) and 10 s (bands at 320 k-points) on 16 vCPUs (AMD EPYC).", "BoltzTraP2, band interpolation and Boltzmann transport, 2 runs (8 atoms, 7 bands): 9 s (159 irreducible k-points) and 11 s (382 irreducible k-points) on 4 vCPUs (AMD EPYC).", "Together these used 7.5 vCPU-minutes."]}}